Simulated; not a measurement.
{"what": "the Hf 4f and O 1s XPS lines at a defect", "defect": "a vacancy of O", "place": "3.0 Å into the amorphous HfO₂ from interface 2, amorphous HfO₂ over amorphous Al₂O₃", "stack": "amorphous HfO₂ on amorphous Al₂O₃", "series": ["XPS lines: the O vacancy in a stack of amorphous HfO₂ on amorphous Al₂O₃, by its depth at interface 2, amorphous HfO₂ over amorphous Al₂O₃"], "model": "The clean cell has 250 atoms and is 11.0 × 11.0 Å in the plane. It repeats 12 Å of amorphous HfO₂ and 11 Å of amorphous Al₂O₃, with no vacuum. The periodic stack has 12 Å of amorphous HfO₂ and 11 Å of amorphous Al₂O₃, with two abrupt interfaces and no hydrogen. Both glasses were melted and quenched together, with walls to keep their cations from mixing, on the learned potential NEP89, and then annealed on the learned potential PET-MAD, while a restraint kept the layers from polarising along the normal. This one was chosen from 8 that r²SCAN relaxed, by their energies, gaps, built-in fields and odd coordinations. r²SCAN aged it by keeping whichever of 210 local disturbances lowered it, and relaxed its atoms and its period at a fixed area. It is one model of many possible local structures.", "method": "XPS binding energies by ΔSCF in VASP 6.6.1, with plane waves to 420 eV and PAW potentials, in the screened hybrid HSE06, the meta-GGA r²SCAN and the GGA PBEsol, each self-consistent. A binding energy is the total energy with one core electron taken from one atom, less the ground state's, with the atoms held. The valence electrons relax about the hole. The hole is spherical and has no spin, and the other core electrons are frozen, so there are no multiplets, spin–orbit splittings, satellites or widths. The structures were relaxed beforehand in our DFT code's HSE06. The runs have the one k-point (¼, ¼, ¼). The electron leaves the cell, and the hole's periodic images are removed by this study's own solution of Komsa and Pasquarello's model, with the layers' calculated optical permittivities. That leaves a lone hole at its nearest interface, with the thick layer on each side going on for ever, and with any layer of under 8.5 Å between them as it is. No layer has free carriers. The defect has the lowest form that a search found near its site, from starts that were built by rule or proposed by learned potentials. It's named as it was built, and its bonds show what it became. Only a few of the added and near atoms have a hole. Most near ones were picked for a bond to an added atom or for the largest change of their potential in our DFT code, so they aren't typical. Each charge has the spin that a search for lower electronic states found in our DFT code, and keeps it with the hole. Of the charges that stayed at the defect, those given are up to three that HSE06 has lowest as the Fermi level crosses the gap of amorphous HfO₂, with the one at its top, and the neutral one of a bare O vacancy. None under −4 was tried, and those over +4 only for some impurities and added protons. The defect's own images are removed by that model too, with static permittivities, and its cell is lined up with the clean stack at the far atoms. The PAW files are Al_GW, Hf_sv_GW and O. VASP's warning from BRMIX comes once, as a charged cell's run starts from neutral atoms' densities, and is harmless there. Where mixing didn't settle, a run went on by direct minimisation, and any error from FEXCP is that first try's.", "known_errors": "Against measurements, this study's HSE06 values (r²SCAN's at metals) were off on average by 0.32 eV (28.4%) in 55 shifts of atoms at interfaces or defects (with the right sign in 50 of the 51 of 0.3 eV or more), 0.33 eV (12.1%) in 16 shifts between layers (with the right sign in 16 of the 16 of 0.3 eV or more) and 0.42 eV (42% of a typical shift of 1 eV) in 38 lines counted from another element's or from a metal's Fermi level. Our marks are 25% with nine right signs in ten for each of the first two groups, and 0.5 eV for the third. By those, the first misses. Without GeO₂'s values, whose miss led us to change Ge's PAW file, the first group was 0.29 eV (26.6%) off, and the first misses. 49 more measured values have no calculated one. A measured peak's assignment to a bonding is itself often inferred, and some were measured on another shell, as Ga's and Ge's 3d. Of the shifts in the first two groups, O's 12 were 0.50 eV (32.1%) off. As a test of the frozen core, HSE06's shifts between gas molecules were set against all-electron ΔSCF in PySCF: Hf 4f was, on average over 3 shifts, 0.29 eV (21%) too large; O 1s was, on average over 15 shifts, 0.02 eV (1%) off. In r²SCAN, a cell of twice the area moved six shifts in three clean stacks by up to 0.04 eV (4% of a shift of 1 eV), and a 4 × 4 mesh of k-points by up to 0.01. A shift between two layers includes this model's interface dipole. Its error can only be judged from the band offsets, which have the functional's own error too. In our DFT code's HSE06 its barrier for electrons from amorphous HfO₂ into amorphous Al₂O₃, as a mean over its interfaces, is 0.35 eV (126%) under the difference of their measured barriers on Si, and has the opposite sign, so which side's band edge is the higher is probably wrong here. Over this study's defects the size checks average 0.02, 0.03 and 0.07 eV at charges 0, ±1 and ±2 (about 9, 3 and 6% of the initial-state changes), though far-reaching forms have none. At ±3 and ±4, where few have one, the correction for the defect's images averages 0.4 eV (25%). No higher charge has one, so those are the least sure. ", "notes": ["In HSE06, r²SCAN and PBEsol the hole on Hf28 in charge +1 moves the unpaired electrons among the defect's atoms, which is counted in its screening, though sudden photoemission need not do that.", "An unpaired electron splits the lines of the atoms that it lies on, and the values are of the mean."], "conventions": "A shift is positive where the binding energy is higher, and counts from a layer's mean line in the clean stack: Hf 4f and O 1s from that of the amorphous HfO₂ and O 1s from that of the amorphous Al₂O₃. A mean line is that of the layer's regular inner atoms, with their mean initial state and the mean screening of up to three of them. A shift's initial-state part is that of the core's Kohn–Sham level in the ground state, and its final-state part is the rest, which comes from how the hole is screened. Where both layers have an element, each atom's shift counts from the layer in which it lies. No shift between the two layers is given, since this model's interface dipole is probably far from a real stack's. Each binding energy is calculated as a difference from the same line in a gas, and put on an absolute scale by the measured O 1s at 539.9 eV in H₂O (as given in Huang, J. Chem. Theory Comput., 20, 7990, 2024). A shift uses no measured value. The valence edge of amorphous HfO₂ is its bulk's, at the layer's middle in the clean stack, in each functional's own bands, and a crystal's includes spin–orbit coupling. Its distance from this cell's last filled level is our DFT code's, with r²SCAN's for PBEsol. A measurement from the Fermi level is higher by that level's height over the edge. An IAO charge is an atom's charge in our DFT code's intrinsic atomic orbitals, in HSE06, without the hole. Atoms keep their numbers in the clean stack. A depth counts from the plane that divides two layers, which an interface's own atoms can lie on either side of. Interface 1 is amorphous HfO₂ under amorphous Al₂O₃. Interface 2 is amorphous HfO₂ over amorphous Al₂O₃. Added atoms follow the last. A change is an atom's binding energy with the defect, less its own in the clean stack. Places in Å count from the defect's centre, with z across the layers. A size check is what a cell of twice the area, relaxed again, would add to a line's initial-state part, going by the potential at that atom in our DFT code's HSE06. The values don't include it.", "mean_lines_of_the_clean_stack": [{"line": "Hf 4f", "layer": "amorphous HfO₂", "inner_atoms": 21, "of_which_a_hole_counts_in_the_mean": 3, "shift_eV": "the zero", "Hf 4f binding energy from the valence edge of amorphous HfO₂, less that of gaseous HfF₄ from the vacuum, eV": {"HSE06": -11.55, "r²SCAN": -10.76, "PBEsol": -10.48}, "standard_deviation_of_their_initial_state_shifts_in_PBEsol_eV": 0.24, "slope_of_the_layer's_initial_state_shifts_along_z_in_PBEsol_eV_per_nm": 0.04, "part of the line that is screening by the other layers, in the continuum model, eV": 0.04}, {"line": "O 1s", "layer": "amorphous HfO₂", "inner_atoms": 39, "of_which_a_hole_counts_in_the_mean": 3, "shift_eV": "the zero", "O 1s binding energy from the valence edge of amorphous HfO₂, eV": {"HSE06": 527.45, "r²SCAN": 528.19, "PBEsol": 528.61}, "standard_deviation_of_their_initial_state_shifts_in_PBEsol_eV": 0.29, "slope_of_the_layer's_initial_state_shifts_along_z_in_PBEsol_eV_per_nm": 0.04, "part of the line that is screening by the other layers, in the continuum model, eV": 0.04}, {"line": "O 1s", "layer": "amorphous Al₂O₃", "inner_atoms": 39, "of_which_a_hole_counts_in_the_mean": 3, "shift_eV": "the zero", "standard_deviation_of_their_initial_state_shifts_in_PBEsol_eV": 0.45, "slope_of_the_layer's_initial_state_shifts_along_z_in_PBEsol_eV_per_nm": -0.36, "part of the line that is screening by the other layers, in the continuum model, eV": -0.07}], "the_same_atoms_in_the_clean_stack": [{"atom": "Hf35", "place": "2.2 Å into the amorphous HfO₂ from interface 2", "bonds_angstrom": {"O222": 1.914, "O199": 2.068, "O229": 2.081, "O198": 2.103, "O91": 2.243, "O62": 2.273}, "iao_charge": 1.58, "Hf 4f shift, eV": {"HSE06": -0.05, "r²SCAN": -0.04, "PBEsol": -0.04}, "parts_of_PBEsol's_shift_eV": {"initial_state": -0.16, "final_state": 0.12}}, {"atom": "Hf28", "place": "4.6 Å into the amorphous HfO₂ from interface 2", "bonds_angstrom": {"O222": 1.976, "O58": 2.027, "O57": 2.115, "O89": 2.122, "O79": 2.142, "O90": 2.31, "O184": 2.69}, "iao_charge": 1.58, "Hf 4f shift, eV": {"HSE06": -0.1, "r²SCAN": -0.08, "PBEsol": -0.07}, "parts_of_PBEsol's_shift_eV": {"initial_state": -0.09, "final_state": 0.02}}, {"atom": "O198", "place": "1.7 Å into the amorphous HfO₂ from interface 2", "bonds_angstrom": {"Al144": 1.815, "Hf35": 2.103, "Hf10": 2.113}, "bond_angles_degrees": [104, 119, 132], "iao_charge": -0.84, "O 1s shift, eV": {"HSE06": 0.48, "r²SCAN": 0.49, "PBEsol": 0.44}, "parts_of_PBEsol's_shift_eV": {"initial_state": 0.08, "final_state": 0.36}}], "with_the_defect": [{"charge": "+2", "net_spin_moment_mu_B": 0, "Fermi levels at which our DFT code's HSE06 has it lowest of the charges that stayed at the defect, in eV over the valence edge of amorphous HfO₂ where that layer comes nearest, in a gap of 5.55 eV": [0.0, 3.81], "place": "3.1 Å into the amorphous HfO₂ from interface 2", "atoms_with_a_hole": [{"atom": "Hf35", "which": "2.3 Å from the defect's centre", "place": "2.0 Å into the amorphous HfO₂ from interface 2", "bonds_angstrom": {"O62": 1.978, "O199": 1.982, "O229": 2.014, "O198": 2.046, "O91": 2.252}, "iao_charge": 1.62, "Hf 4f shift, eV": {"HSE06": 1.25, "r²SCAN": 1.17, "PBEsol": 1.11}, "parts_of_PBEsol's_shift_eV": {"initial_state": 1.01, "final_state": 0.1}, "change_eV": {"HSE06": 1.29, "r²SCAN": 1.21, "PBEsol": 1.15}, "parts_of_PBEsol's_change_eV": {"initial_state": 1.16, "final_state": -0.01}, "size_check_eV": 0.04}, {"atom": "Hf28", "which": "2.3 Å from the defect's centre", "place": "4.8 Å into the amorphous HfO₂ from interface 2", "bonds_angstrom": {"O90": 2.009, "O58": 2.027, "O89": 2.071, "O79": 2.109, "O57": 2.137, "O184": 2.396}, "iao_charge": 1.56, "Hf 4f shift, eV": {"HSE06": 0.56, "r²SCAN": 0.53, "PBEsol": 0.51}, "parts_of_PBEsol's_shift_eV": {"initial_state": 0.52, "final_state": -0.01}, "change_eV": {"HSE06": 0.66, "r²SCAN": 0.62, "PBEsol": 0.58}, "parts_of_PBEsol's_change_eV": {"initial_state": 0.61, "final_state": -0.03}, "size_check_eV": -0.01}, {"atom": "O198", "which": "2.8 Å from the defect's centre", "place": "1.7 Å into the amorphous HfO₂ from interface 2", "bonds_angstrom": {"Al144": 1.876, "Hf35": 2.046, "Hf10": 2.16}, "bond_angles_degrees": [101, 114, 144], "iao_charge": -0.83, "O 1s shift, eV": {"HSE06": 1.35, "r²SCAN": 1.32, "PBEsol": 1.21}, "parts_of_PBEsol's_shift_eV": {"initial_state": 0.91, "final_state": 0.3}, "change_eV": {"HSE06": 0.87, "r²SCAN": 0.83, "PBEsol": 0.77}, "parts_of_PBEsol's_change_eV": {"initial_state": 0.84, "final_state": -0.07}, "size_check_eV": 0.03}], "near_atoms_angstrom": {"Hf35": [-1.82, -0.77, -1.1], "Hf28": [1.1, 1.0, 1.77], "O58": [0.2, -0.74, 2.27], "O184": [-0.34, 2.54, 0.63], "O199": [-2.17, 1.17, -0.98], "O198": [-0.54, -2.35, -1.35], "O79": [2.2, 1.78, 0.15], "O91": [-0.88, 0.04, -2.97], "O97": [1.83, -2.53, 1.04], "O57": [2.9, -0.13, 1.57], "O229": [-3.13, -1.02, 0.41], "O49": [2.12, 1.0, -2.57], "O89": [-0.33, 1.73, 3.08], "O86": [0.1, 3.13, -1.93], "O105": [3.46, -0.65, -1.1], "Al145": [0.89, 0.14, -3.59], "Hf37": [1.28, 3.57, -0.09]}, "PBEsol's initial-state changes of the near atoms' lines, with no hole, eV": {"Hf35 4f": 1.16, "Hf28 4f": 0.61, "O58 1s": 0.61, "O184 1s": 0.45, "O199 1s": 0.67, "O198 1s": 0.84, "O79 1s": 0.29, "O91 1s": 0.46, "O97 1s": 0.44, "O57 1s": 0.28, "O229 1s": 0.63, "O49 1s": 0.31, "O89 1s": 0.29, "O86 1s": 0.37, "O105 1s": 0.31, "Al145 2p": 0.35, "Hf37 4f": 0.36}}, {"charge": "+1", "net_spin_moment_mu_B": 1, "hirshfeld_spins_in_dft's_HSE06": {"Hf28": 0.25, "Hf35": 0.46}, "Fermi levels at which our DFT code's HSE06 has it lowest of the charges that stayed at the defect, in eV over the valence edge of amorphous HfO₂ where that layer comes nearest, in a gap of 5.55 eV": [3.83, 4.22], "place": "3.1 Å into the amorphous HfO₂ from interface 2", "atoms_with_a_hole": [{"atom": "Hf35", "which": "2.0 Å from the defect's centre", "place": "2.1 Å into the amorphous HfO₂ from interface 2", "bonds_angstrom": {"O199": 2.009, "O229": 2.028, "O198": 2.083, "O62": 2.138, "O91": 2.264}, "iao_charge": 1.38, "Hf 4f shift, eV": {"HSE06": 0.12, "r²SCAN": 0.15, "PBEsol": 0.27}, "parts_of_PBEsol's_shift_eV": {"initial_state": 0.65, "final_state": -0.38}, "change_eV": {"HSE06": 0.16, "r²SCAN": 0.19, "PBEsol": 0.31}, "parts_of_PBEsol's_change_eV": {"initial_state": 0.8, "final_state": -0.49}, "size_check_eV": -0.01}, {"atom": "Hf28", "which": "2.1 Å from the defect's centre", "place": "4.7 Å into the amorphous HfO₂ from interface 2", "bonds_angstrom": {"O58": 2.019, "O89": 2.086, "O90": 2.095, "O79": 2.114, "O57": 2.129, "O184": 2.535}, "iao_charge": 1.46, "Hf 4f shift, eV": {"HSE06": 0.2, "r²SCAN": 0.19, "PBEsol": 0.24}, "parts_of_PBEsol's_shift_eV": {"initial_state": 0.51, "final_state": -0.27}, "change_eV": {"HSE06": 0.29, "r²SCAN": 0.27, "PBEsol": 0.31}, "parts_of_PBEsol's_change_eV": {"initial_state": 0.59, "final_state": -0.28}, "size_check_eV": -0.02}, {"atom": "O198", "which": "2.8 Å from the defect's centre", "place": "1.7 Å into the amorphous HfO₂ from interface 2", "bonds_angstrom": {"Al144": 1.836, "Hf35": 2.083, "Hf10": 2.122}, "bond_angles_degrees": [103, 118, 137], "iao_charge": -0.83, "O 1s shift, eV": {"HSE06": 0.75, "r²SCAN": 0.74, "PBEsol": 0.68}, "parts_of_PBEsol's_shift_eV": {"initial_state": 0.44, "final_state": 0.24}, "change_eV": {"HSE06": 0.26, "r²SCAN": 0.25, "PBEsol": 0.24}, "parts_of_PBEsol's_change_eV": {"initial_state": 0.36, "final_state": -0.12}, "size_check_eV": 0.01}], "near_atoms_angstrom": {"Hf35": [-1.65, -0.7, -0.95], "Hf28": [1.02, 0.85, 1.65], "O58": [0.22, -0.85, 2.38], "O184": [-0.41, 2.66, 0.6], "O199": [-2.37, 1.18, -1.02], "O198": [-0.57, -2.43, -1.37], "O79": [2.21, 1.8, 0.18], "O91": [-0.85, 0.08, -2.92], "O229": [-3.09, -0.97, 0.46], "O57": [2.88, -0.18, 1.55], "O97": [1.85, -2.58, 1.05], "O89": [-0.35, 1.67, 3.0], "O49": [2.14, 1.02, -2.56], "Al145": [0.9, 0.14, -3.55], "O105": [3.45, -0.67, -1.11], "O86": [0.12, 3.17, -1.93], "O108": [1.22, -1.61, -3.2]}, "PBEsol's initial-state changes of the near atoms' lines, with no hole, eV": {"Hf35 4f": 0.8, "Hf28 4f": 0.59, "O58 1s": 0.43, "O184 1s": 0.27, "O199 1s": 0.36, "O198 1s": 0.36, "O79 1s": 0.19, "O91 1s": 0.18, "O229 1s": 0.39, "O57 1s": 0.17, "O97 1s": 0.21, "O89 1s": 0.19, "O49 1s": 0.14, "Al145 2p": 0.14, "O105 1s": 0.15, "O86 1s": 0.17, "O108 1s": 0.16}}, {"charge": "0", "net_spin_moment_mu_B": 0, "Fermi levels at which our DFT code's HSE06 has it lowest of the charges that stayed at the defect, in eV over the valence edge of amorphous HfO₂ where that layer comes nearest, in a gap of 5.55 eV": [4.23, 5.55], "place": "3.1 Å into the amorphous HfO₂ from interface 2", "new_bonds_angstrom": {"Hf8–O90": 2.25}, "broken_bonds_angstrom": {"Hf28–O90": 2.98}, "atoms_with_a_hole": [{"atom": "Hf35", "which": "1.9 Å from the defect's centre", "place": "2.2 Å into the amorphous HfO₂ from interface 2", "bonds_angstrom": {"O199": 2.021, "O229": 2.06, "O198": 2.091, "O91": 2.272, "O62": 2.344, "Hf28": 3.429}, "iao_charge": 1.32, "Hf 4f shift, eV": {"HSE06": -0.07, "r²SCAN": -0.06, "PBEsol": 0.07}, "parts_of_PBEsol's_shift_eV": {"initial_state": 0.37, "final_state": -0.3}, "change_eV": {"HSE06": -0.03, "r²SCAN": -0.02, "PBEsol": 0.12}, "parts_of_PBEsol's_change_eV": {"initial_state": 0.53, "final_state": -0.41}, "size_check_eV": -0.07}, {"atom": "Hf28", "which": "1.7 Å from the defect's centre", "place": "4.4 Å into the amorphous HfO₂ from interface 2", "bonds_angstrom": {"O58": 2.017, "O79": 2.105, "O89": 2.125, "O57": 2.176, "O184": 2.462, "Hf35": 3.429}, "iao_charge": 1.2, "Hf 4f shift, eV": {"HSE06": -0.52, "r²SCAN": -0.5, "PBEsol": -0.31}, "parts_of_PBEsol's_shift_eV": {"initial_state": 0.12, "final_state": -0.43}, "change_eV": {"HSE06": -0.42, "r²SCAN": -0.42, "PBEsol": -0.24}, "parts_of_PBEsol's_change_eV": {"initial_state": 0.21, "final_state": -0.45}, "size_check_eV": -0.03}, {"atom": "O198", "which": "2.8 Å from the defect's centre", "place": "1.7 Å into the amorphous HfO₂ from interface 2", "bonds_angstrom": {"Al144": 1.826, "Hf35": 2.091, "Hf10": 2.126}, "bond_angles_degrees": [102, 121, 133], "iao_charge": -0.83, "O 1s shift, eV": {"HSE06": 0.56, "r²SCAN": 0.56, "PBEsol": 0.51}, "parts_of_PBEsol's_shift_eV": {"initial_state": 0.26, "final_state": 0.25}, "change_eV": {"HSE06": 0.08, "r²SCAN": 0.07, "PBEsol": 0.07}, "parts_of_PBEsol's_change_eV": {"initial_state": 0.19, "final_state": -0.12}, "size_check_eV": -0.01}], "near_atoms_angstrom": {"Hf28": [0.79, 0.67, 1.31], "Hf35": [-1.54, -0.63, -0.84], "O58": [0.19, -0.93, 2.38], "O79": [2.12, 1.79, 0.12], "O184": [-0.48, 2.67, 0.63], "O198": [-0.61, -2.42, -1.36], "O199": [-2.4, 1.19, -1.03], "O91": [-0.86, 0.08, -2.89], "O57": [2.81, -0.14, 1.48], "O229": [-3.09, -0.94, 0.49], "O97": [1.85, -2.59, 1.04], "O89": [-0.15, 1.61, 2.97], "O49": [2.15, 1.02, -2.58], "Al145": [0.89, 0.14, -3.53], "O105": [3.43, -0.69, -1.13], "O86": [0.11, 3.16, -1.92], "Hf37": [1.22, 3.57, -0.02]}, "PBEsol's initial-state changes of the near atoms' lines, with no hole, eV": {"Hf28 4f": 0.21, "Hf35 4f": 0.53, "O58 1s": 0.16, "O79 1s": 0.03, "O184 1s": 0.27, "O198 1s": 0.19, "O199 1s": 0.2, "O91 1s": 0.05, "O57 1s": 0.01, "O229 1s": 0.25, "O97 1s": 0.12, "O89 1s": 0.14, "O49 1s": 0.0, "Al145 2p": 0.03, "O105 1s": 0.05, "O86 1s": 0.05, "Hf37 4f": 0.14}}], "agreement_of_the_functionals_on_the_changes": {"margin": 0.1, "all methods": {"on_each_atom's_sign": {"agree": 7, "disagree": 0, "too_close_to_tell": 2}, "on_each_pair's_order": {"agree": 31, "disagree": 0, "too_close_to_tell": 5}}, "r²SCAN against HSE06": {"on_each_atom's_sign": {"agree": 7, "disagree": 0, "too_close_to_tell": 2}, "on_each_pair's_order": {"agree": 31, "disagree": 0, "too_close_to_tell": 5}, "mean_difference": -0.0178, "mean_absolute_difference_as_percent_of_the_mean_size": 5.9, "mean_absolute_difference_in_changes_between_atoms_as_percent_of_their_mean_size": 6.3}, "PBEsol against HSE06": {"on_each_atom's_sign": {"agree": 7, "disagree": 0, "too_close_to_tell": 2}, "on_each_pair's_order": {"agree": 31, "disagree": 0, "too_close_to_tell": 5}, "mean_difference": 0.0167, "mean_absolute_difference_as_percent_of_the_mean_size": 20.9, "mean_absolute_difference_in_changes_between_atoms_as_percent_of_their_mean_size": 23.4}}, "median minutes for one hole on 32 CPUs, with each functional starting from the last one's orbitals": {"PBEsol": 5.0, "r²SCAN": 4.6, "HSE06": 31.4}, "run_times": ["single points of the ground state in VASP, in PBEsol, then r²SCAN, then HSE06, 4 runs (249 to 250 atoms): 2,383 to 5,588 s each on 32 vCPUs (AMD EPYC, Intel Xeon).", "single points with a core hole in VASP, in PBEsol, then r²SCAN, then HSE06, 21 runs (249 to 250 atoms): 1,602 to 5,286 s each on 32 vCPUs (AMD EPYC, Intel Xeon).", "single points with a core hole in VASP, in PBEsol, then r²SCAN, 3 runs (249 atoms): 504 to 962 s each on 32 vCPUs (AMD EPYC)."]}